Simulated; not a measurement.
{"formula": "Sr3Pd8Pt", "space_group": "R-3m", "property": "optical response and colour of a metal", "method": {"name": "r²SCAN", "program": "dft", "known_error": "In our tests on 21 metals, its reflectance near 633 nm missed the measured one by 4 percentage points in the median, but by 19 to 28 in copper, TiN and AuAl₂, and in an earlier test by 38 in VN."}, "notes": ["The spectrum is that of independent particles, without local fields or spin–orbit coupling. The free electrons' damping isn't calculated, but taken as 0.1 eV. The transitions between bands are smeared by 0.1 eV, and their lifetimes, which would smooth peaks and dips, are left out.", "A reflectance is a flat surface's at normal incidence, and the colour is that of its mirror reflection in daylight. They and ε are means over polarisations. The film is free-standing and has that mean ε, and the sunlight is AM1.5G. The sphere is far smaller than the wavelength, and a value for a range is a mean over photon energy.", "The lowest plasmon is taken as the first energy at which ε₁ rises through zero with an ε₂ under 2, or under 5 if that zero is sharp. The strongest peak of energy loss can lie far higher. Over 8 eV ε₁ often grazes zero, so the plasmon can be many eV wide, and another zero could have counted. Its energy hasn't been tested against measurement."], "values": {"unscreened_plasma_energy_of_free_electrons_eV": 2.76, "least_unscreened_plasma_energy_over_polarisations_eV": 2.08, "polarisation_of_plasmon_and_onset": "across c", "lowest_plasmon_eV": 8.78, "interband_onset_eV": null, "reflectance_percent": {"450 nm": 52, "550 nm": 57, "633 nm": 58, "650 nm": 58}, "permittivity_at_633_nm": {"ε1": -4.8, "ε2": 19}, "interband_ε2": {"0.5 eV": 64, "0.75 eV": 38, "1 eV": 43, "1.25 eV": 37, "1.5 eV": 24, "2 eV": 19, "3 eV": 9.4, "5 eV": 4.8}, "plasmonic_quality_−ε1/ε2_at_633_nm": 0.25, "colour_CIELAB": {"L*": 80, "a*": -1, "b*": 4, "C*": 4}, "sunlight_absorbed_by_an_opaque_piece_percent": 41, "daylight_through_a_10_nm_film_percent": 27, "width_of_hyperbolic_range_eV": 0.0, "absorption_of_a_small_sphere_in_water_um2_per_um3": {"400 to 700 nm": 20, "700 to 1350 nm": 5.3}, "mean_interband_ε2_from_800_to_2500_nm": 39}, "structure": {"cell": {"a": 5.466, "c": 26.858}, "sites": [["Sr", "3a", 0, 0, 0], ["Sr", "6c", 0, 0, 0.1402], ["Pd", "6c", 0, 0, 0.3322], ["Pd", "18h", 0.1663, 0.8337, 0.2499], ["Pt", "3b", 0, 0, 0.5]], "relaxed_in": "r²SCAN", "starting_structure": "a calculated one from the Open Quantum Materials Database"}, "ground_state": {"method": "r²SCAN", "program": "dft", "energy_above_hull_meV_per_atom": 0, "magnetic_order": "none"}, "notes_on_the_results": {"notes": ["The free electrons' plasma energy is 2.76 eV (3.1 across c and 2.1 along c). The plasmon is given for light polarised across c, where the crystal conducts best. That polarisation's ε₁ first rises through zero at 0.69 eV, but with an ε₂ of 37 that is too damped to count as a plasmon. The lowest zero that is sharp, or has little loss, is the plasmon at 8.78 eV.", "For light polarised across c, the ε₂ of the transitions between bands is already over 1 at 0.3 eV, the lowest energy that is looked at, so no onset is given. A clear window, in which it stays under 1 just above the plasmon, is looked for only where the plasmon lies under 5 eV.", "At 633 nm, by axis, ε is −1.5 + 18i across c and −11 + 23i along c. Depending on the polarisation, it reflects 53% across c and 67% along c, a contrast of 13 points by the unrounded values.", "The absorption of a small sphere of it in water has no strong, clear peak between 0.5 and 5 eV, but rises to 91 μm² per μm³ by 5 eV. The sphere's plasmon needs ε₁ near −3.5 and a small ε₂.", "From 7.50 eV to 8 eV, the highest that is looked at, ε₁ is negative for one polarisation and positive for another, and that is the widest of several such stretches. But to count as hyperbolic it has to be larger in size than ε₂ in both, and no such range is 0.05 eV wide. Within that stretch it comes nearest at 7.99 eV, where ε is −0.66 + 2.2i across c and 0.15 + 1.8i along c."]}, "run_times": {"this_property": ["r²SCAN single point with independent-particle optics (12 atoms, 256 k-points, 225 bands, k·p interpolation between the k-points): 3.1 min on 4 vCPUs (AMD EPYC)."]}}